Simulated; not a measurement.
{"formula": "RuAu5Zn6", "space_group": "Cmmm", "property": "plasma frequency and Fermi velocity", "method": {"name": "r²SCAN", "program": "The DFT code and BoltzTraP2 26.3.1", "known_error": "In our tests on 28 metals, its plasma frequencies missed the measured ones by 13% in the median and were mostly too high, most of all in the magnets Fe and FeSn, at 1.7 and 2.6 times the measured."}, "notes": ["BoltzTraP2 interpolated the bands from 1326 irreducible k-points. The sums over the Fermi surface are at 300 K, without spin–orbit coupling. The plasma frequency is Drude's, unscreened. All electrons are taken to have one mean free path λ, which isn't calculated. Correlations that make electrons heavier are left out."], "structure": {"cell": {"a": 4.085, "b": 12.354, "c": 7.236}, "sites": [["Ru", "2a", 0, 0, 0], ["Au", "2d", 0, 0, 0.5], ["Au", "4i", 0, 0.3322, 0], ["Au", "4j", 0, 0.3298, 0.5], ["Zn", "4l", 0, 0.5, 0.2389], ["Zn", "8n", 0, 0.1592, 0.2436]], "relaxed_in": "r²SCAN", "starting_structure": "a calculated one from the Alexandria database"}, "values": {"plasma_frequency_eV": 5.33, "rms_fermi_velocity_1e5_m_per_s": 6.88, "resistivity_times_mean_free_path_1e-16_ohm_m2": 13.4, "lowest_plasma_frequency_eV": 4.26, "highest_plasma_frequency_eV": 6.42, "resistivity_times_mean_free_path_along_best_axis_1e-16_ohm_m2": 9.88, "resistivity_times_mean_free_path_along_worst_axis_1e-16_ohm_m2": 19.2}, "ground_state": {"method": "r²SCAN", "program": "dft", "energy_above_hull_meV_per_atom": 38, "magnetic_order": "none"}, "notes_on_the_results": {"notes": ["The plasma frequency is 6.42 eV along c, 5.09 along a and 4.26 along b, with a root mean square of 5.33. On their own k-mesh, these sums have 0.35 states per eV and atom at the Fermi level.", "The resistivity times λ is 9.88 × 10⁻¹⁶ Ω m² along c, 14.3 along a and 19.2 along b, with a harmonic mean of 13.4."]}, "run_times": {"this_property": ["r²SCAN single point with band energies, 8 runs (12 atoms, 240 k-points): from 9 s (bands at 83 k-points) to 25 s (bands at 663 k-points) on 16 vCPUs, summing to 2.5 min.", "BoltzTraP2, band interpolation and Boltzmann transport, 4 runs (12 atoms, 8 bands): from 12 s (192 irreducible k-points) to 19 s (1,326 irreducible k-points) on 4 vCPUs (AMD EPYC), summing to 58 s.", "Together these used 44 vCPU-minutes."]}}